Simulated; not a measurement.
{"formula": "Y2O3", "space_group": "Pnma", "property": "Raman spectrum", "method": {"name": "harmonic modes at Γ, from force constants, Born charges and Raman tensors by perturbation theory in r²SCAN, with Placzek's formula for a powder's areas at 532 nm and 300 K, off resonance", "program": "The DFT code, with our own scripts for the modes, their symmetries and their areas", "known_error": "In our tests on 40 insulators, half of 110 measured Raman lines were met within 1.4%, and nine in ten within 7%; the line of largest area was the one that is measured strongest in 8 of 10 crystals (whose spectra we took from memory), and no efficiency was set against a measured one."}, "notes": ["Strongest means of largest area. Widths aren't calculated, and a narrow line may stand taller.", "Only a few kinds of bond are examined in naming a mode's motion, so it may also stretch others.", "The remaining notes are on the crystal's structure and ground state.", "The gap in r²SCAN is typically 20 to 30% too narrow, by our tests."], "caution": "Some of these results are doubtful; see the notes after them.", "structure": {"cell": {"a": 5.975, "b": 3.315, "c": 12.926}, "sites": [["Y", "4c", 0.1822, 0.25, 0.198], ["Y", "4c", 0.2594, 0.25, 0.9492], ["O", "4c", 0.0255, 0.25, 0.3916], ["O", "4c", 0.1287, 0.25, 0.7806], ["O", "4c", 0.3614, 0.25, 0.5631]], "relaxed_in": "r²SCAN", "starting_structure": "a calculated one from the Materials Cloud three-dimensional crystals database, as copied in the data set Massive Atomic Diversity"}, "values": {"lines_allowed_by_symmetry": 30, "strongest_line_cm-1": 368, "strongest_line_percent_of_area": 21, "strongest_line_efficiency_1e-9_per_cm_per_sr": 53, "total_efficiency_1e-9_per_cm_per_sr": 260, "lines": [{"frequency_cm-1": 72, "symmetry": "B1g", "area_percent_of_strongest": 6, "kinetic_energy_and_motion": "Y 89%"}, {"frequency_cm-1": 78, "symmetry": "Ag", "area_percent_of_strongest": 24, "kinetic_energy_and_motion": "Y 87%"}, {"frequency_cm-1": 87, "symmetry": "B3g", "area_percent_of_strongest": "<1", "kinetic_energy_and_motion": "Y 96%"}, {"frequency_cm-1": 127, "symmetry": "B2g", "area_percent_of_strongest": "<1", "kinetic_energy_and_motion": "Y 72%, O 28%"}, {"frequency_cm-1": 132, "symmetry": "Ag", "area_percent_of_strongest": 2, "kinetic_energy_and_motion": "Y 88%"}, {"frequency_cm-1": 159, "symmetry": "B3g", "area_percent_of_strongest": 14, "kinetic_energy_and_motion": "Y 94%"}, {"frequency_cm-1": 165, "symmetry": "B1g", "area_percent_of_strongest": 13, "kinetic_energy_and_motion": "Y 96%"}, {"frequency_cm-1": 166, "symmetry": "Ag", "area_percent_of_strongest": 21, "kinetic_energy_and_motion": "Y 76%, O 24%"}, {"frequency_cm-1": 171, "symmetry": "B2g", "area_percent_of_strongest": 7, "kinetic_energy_and_motion": "Y 84%, O 16%"}, {"frequency_cm-1": 231, "symmetry": "B2g", "area_percent_of_strongest": "<1", "kinetic_energy_and_motion": "Y 97%"}, {"frequency_cm-1": 247, "symmetry": "Ag", "area_percent_of_strongest": 22, "kinetic_energy_and_motion": "Y 70%, O 30%"}, {"frequency_cm-1": 259, "symmetry": "B2g", "area_percent_of_strongest": 1, "kinetic_energy_and_motion": "Y 61%, O 39%"}, {"frequency_cm-1": 290, "symmetry": "B2g", "area_percent_of_strongest": 5, "kinetic_energy_and_motion": "Y 56%, O 44%"}, {"frequency_cm-1": 305, "symmetry": "B1g", "area_percent_of_strongest": 10, "kinetic_energy_and_motion": "O 89%; stretches Y–O"}, {"frequency_cm-1": 307, "symmetry": "Ag", "area_percent_of_strongest": 19, "kinetic_energy_and_motion": "O 56%, Y 44%"}, {"frequency_cm-1": 320, "symmetry": "B3g", "area_percent_of_strongest": 7, "kinetic_energy_and_motion": "O 95%; stretches Y–O"}, {"frequency_cm-1": 327, "symmetry": "Ag", "area_percent_of_strongest": 83, "kinetic_energy_and_motion": "O 84%, Y 16%"}, {"frequency_cm-1": 357, "symmetry": "B1g", "area_percent_of_strongest": "<1", "kinetic_energy_and_motion": "O 99%; stretches Y–O"}, {"frequency_cm-1": 366, "symmetry": "B2g", "area_percent_of_strongest": 12, "kinetic_energy_and_motion": "O 98%; stretches Y–O"}, {"frequency_cm-1": 368, "symmetry": "B3g", "area_percent_of_strongest": 4, "kinetic_energy_and_motion": "O 99%; stretches Y–O"}, {"frequency_cm-1": 368, "symmetry": "Ag", "area_percent_of_strongest": 100, "kinetic_energy_and_motion": "O 90%; stretches Y–O"}, {"frequency_cm-1": 413, "symmetry": "Ag", "area_percent_of_strongest": 26, "kinetic_energy_and_motion": "O 95%"}, {"frequency_cm-1": 423, "symmetry": "B3g", "area_percent_of_strongest": 6, "kinetic_energy_and_motion": "O 96%"}, {"frequency_cm-1": 429, "symmetry": "B1g", "area_percent_of_strongest": 54, "kinetic_energy_and_motion": "O 96%"}, {"frequency_cm-1": 437, "symmetry": "B2g", "area_percent_of_strongest": "<1", "kinetic_energy_and_motion": "O 98%"}, {"frequency_cm-1": 464, "symmetry": "B2g", "area_percent_of_strongest": 2, "kinetic_energy_and_motion": "O 88%"}, {"frequency_cm-1": 495, "symmetry": "Ag", "area_percent_of_strongest": 21, "kinetic_energy_and_motion": "O 99%; stretches Y–O"}, {"frequency_cm-1": 565, "symmetry": "Ag", "area_percent_of_strongest": 23, "kinetic_energy_and_motion": "O 97%; stretches Y–O"}, {"frequency_cm-1": 568, "symmetry": "B2g", "area_percent_of_strongest": "<1", "kinetic_energy_and_motion": "O 94%; stretches Y–O"}, {"frequency_cm-1": 598, "symmetry": "B2g", "area_percent_of_strongest": "<1", "kinetic_energy_and_motion": "O 93%; stretches Y–O"}], "optical_modes_by_where_symmetry_allows_them": {"Raman": "10Ag + 5B1g + 10B2g + 5B3g", "infrared": "9B1u + 4B2u + 9B3u", "neither Raman nor infrared": "5Au"}, "mean_electronic_permittivity": 4.39}, "measured": ["Measured on Y2O3 (Ia-3): electronic permittivity 3.72 (square of refractive index).", "Measured on Y2O3 (Ia-3): electronic permittivity 3.7 (from n squared).", "Measured on Y2O3 (Ia-3): electronic permittivity 3.7 (square of refractive index)."], "ground_state": {"method": "r²SCAN", "program": "dft", "energy_above_hull_meV_per_atom": 101, "magnetic_order": "none"}, "notes_on_the_results": {"notes": ["The line at 327 cm⁻¹ is 83% as strong as the strongest, so a small error could make them change places.", "In the vibration at 368 cm⁻¹, with the largest move of an atom taken as 0.1 Å, the first-order changes of length include −0.06 to +0.08 Å for Y–O (2.23 to 2.60 Å long, and changing most at 2.36).", "For the three strongest lines, the sites with at least 15% of the kinetic energy are: O1 (52%) and O3 (26%) in the Ag line at 368 cm⁻¹; O2 (66%) and O1 (17%) in the Ag line at 327 cm⁻¹; O1 (90%) in the B1g line at 429 cm⁻¹. An element's sites are numbered in the structure's order.", "A separate calculation of its harmonic spectrum, by frozen waves, found no imaginary mode at its own wavevectors.", "The remaining notes are on the crystal's structure and ground state.", "The crystal lies 101 meV per atom above another structure of this formula, a measured one (COD 1513300) in space group Ia-3."]}, "run_times": {"this_property": ["r²SCAN DFPT Γ-point phonons, permittivity and Born charges with their ground state (20 atoms, 36 k-points, further k-points of its own for the field's response): 48 s on 16 vCPUs (AMD EPYC).", "r²SCAN DFPT Raman tensors and χ⁽²⁾ with their ground state (20 atoms, 30 k-points, 56-point k-mesh for the density and further k-points of its own for the field's response): 46 s on 16 vCPUs (AMD EPYC).", "Together these used 25 vCPU-minutes."]}}